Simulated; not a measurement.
{"formula": "SrZnOS", "space_group": "P2_12_12_1", "property": "effective masses", "method": {"name": "r²SCAN without spin–orbit coupling or phonons, as the bare bands' conductivity masses, averaged over each edge's carriers at 300 K", "program": "The DFT code and BoltzTraP2 26.3.1", "known_error": "In our tests against HSE06 with spin–orbit coupling, r²SCAN's mean masses were 8% off for the electrons of 12 semiconductors and 13% off for the holes of nine, which were mostly too light."}, "notes": ["A carrier's mass is the harmonic mean over directions.", "The distance to the next band is the least at one k-point, among the states within 0.1 eV of the edge.", "The remaining notes are on the crystal's structure and ground state.", "The gap in r²SCAN is typically 20 to 30% too narrow, by our tests."], "values": {"electron_mass_mₑ": 0.31, "electron_masses_by_direction_mₑ": {"along b": 0.28, "along c": 0.31, "along a": 0.33}, "electron_density_of_states_mass_mₑ": 0.3, "effective_density_of_conduction_states_at_300_K_per_cm3": 4.1e+18, "conduction_bottom_at": "Γ", "distance_to_the_next_conduction_band_eV": 1.45, "hole_mass_mₑ": 1.8, "hole_masses_by_direction_mₑ": {"along a": 1.5, "along c": 1.7, "along b": 2.3}, "hole_density_of_states_mass_mₑ": 2.8, "effective_density_of_valence_states_at_300_K_per_cm3": 1.2e+20, "valence_top_at": "Γ", "distance_to_the_next_valence_band_eV": 0.0}, "structure": {"cell": {"a": 5.942, "b": 6.692, "c": 7.617}, "sites": [["Sr", "4a", 0.0978, 0.022, 0.1415], ["Zn", "4a", 0.0777, 0.6616, 0.8882], ["O", "4a", 0.1334, 0.208, 0.4156], ["S", "4a", 0.1126, 0.3186, 0.8473]], "relaxed_in": "r²SCAN", "starting_structure": "a calculated one from the Open Quantum Materials Database"}, "ground_state": {"method": "r²SCAN", "program": "dft", "energy_above_hull_meV_per_atom": 42, "magnetic_order": "none"}, "notes_on_the_results": {"notes": ["The remaining notes are on the crystal's structure and ground state.", "The crystal lies 42 meV per atom above another structure of this formula, one from OQMD in space group P6_3mc."]}, "run_times": {"this_property": ["r²SCAN single point with band energies, 6 runs (16 atoms, 36 k-points): from 9 s (bands at 57 k-points) to 44 s (bands at 320 k-points) on 16 vCPUs, summing to 2.8 min.", "BoltzTraP2, band interpolation and Boltzmann transport (16 atoms, 5 bands, 544 irreducible k-points): 18 s on 4 vCPUs (AMD EPYC).", "Together these used 46 vCPU-minutes."]}}